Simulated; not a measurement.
{"formula": "SrPuBr6", "space_group": "R-3", "property": "Bader charges", "method": {"name": "r²SCAN+U (U = 1 eV on Pu), with Bader's analysis of the density", "program": "our DFT code", "known_error": "In our tests on over 100 crystals, our DFT code's and VASP's mean charges of an element differed by 0.01 e in the median, and by about 0.3 e at most, in perchlorates, where our DFT code's match a calculation with all the electrons."}, "notes": ["A Bader charge is not an oxidation state: in a salt it's usually smaller, and in an alloy it also counts how the atoms share the space.", "Our own script averages the atoms' charges, and gives any maximum of the density on a bond between two like atoms of a non-metal or metalloid to those atoms.", "The values leave out spin–orbit coupling.", "The remaining notes are on the crystal's structure and ground state.", "r²SCAN+U can choose the wrong magnetic order, or give one to a crystal that really has none."], "caution": "The crystal's structure or ground state is in some doubt; see the notes after the results.", "structure": {"cell": {"a": 7.054, "c": 20.289}, "sites": [["Sr", "3a", 0, 0, 0], ["Pu", "3b", 0, 0, 0.5], ["Br", "18f", 0.0062, 0.361, 0.0861]], "relaxed_in": "r²SCAN+U (U = 1 eV on Pu)", "starting_structure": "a calculated one from the Alexandria database"}, "values": {"mean_charges_e": {"Sr": 1.62, "Pu": 2.13, "Br": -0.63}, "mean_basin_volumes_Å3": {"Sr": 20.3, "Pu": 19.3, "Br": 41.3}}, "ground_state": {"method": "r²SCAN+U", "program": "our DFT code", "energy_above_hull_meV_per_atom": 23, "magnetic_order": "ferromagnetic", "kind_of_order_is_decided_in_this_method": false}, "notes_on_the_results": {"notes": ["The remaining notes are on the crystal's structure and ground state.", "The ground state's moments on plutonium are the spins alone, without the orbital moments that spin–orbit coupling brings. The real moments on plutonium, and their order, may be quite different, or they may vanish.", "The magnetic order is undecided, since the lowest states are too close to rank with confidence. The spins lie 7.1 Å or more apart and hardly couple, so they would be paramagnetic at all but the lowest temperatures.", "The gap depends on the order: in r²SCAN+U and on the same k-points, another state, with opposed spins and no net moment, has a gap that is 0.09 eV wider."]}, "run_times": {"this_property": ["Our DFT code, r²SCAN+U single point with Bader charges (8 atoms, 200 k-points, spin-polarised): 10 s on 16 vCPUs (AMD EPYC)."]}}